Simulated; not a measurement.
{"formula": "Ag2OsBr6", "space_group": "R-3", "property": "band gap", "method": {"name": "HSE06, without phonons or spin–orbit coupling", "program": "dft", "known_error": "In our one test on a magnet of a 4d or 5d metal HSE06's gap was about 2 eV wider than the measured one, and in 44 magnetic insulators of 3d metals it missed by 0.7 eV on average."}, "notes": ["Whether the gap is direct is judged in the zone of the magnetic cell, which is twice as large as the crystal's primitive cell and folds its bands.", "Spin–orbit coupling, which is left out, may change this gap.", "The remaining notes are on the crystal's structure and ground state.", "The magnetic orders were compared without spin–orbit coupling, which is strong on Os, and can change which is lowest.", "r²SCAN+rVV10 can choose the wrong magnetic order, or give one to a crystal that really has none."], "caution": "The crystal's structure or ground state is in some doubt; see the notes after the results.", "values": {"band_gap_eV": 1.17, "gap_type": "direct", "least_direct_gap_eV": 1.17, "band_gap_with_spin_orbit_eV": null}, "structure": {"cell": {"a": 6.862, "c": 17.364}, "sites": [["Ag", "6c", 0, 0, 0.3075], ["Os", "3a", 0, 0, 0], ["Br", "18f", 0.0307, 0.3104, 0.0829]], "relaxed_in": "r²SCAN+rVV10", "starting_structure": "a calculated one, made by putting other elements into a structure from the Materials Project or the Crystallography Open Database and relaxing it with the learned potential PET-OMat"}, "ground_state": {"method": "r²SCAN+rVV10", "program": "dft", "energy_above_hull_meV_per_atom": 2, "band_gap_eV": 0.23, "band_gap_with_spin_orbit_eV": 0.22, "magnetic_order": "antiferromagnetic"}, "notes_on_the_results": {"notes": ["HSE06 with spin–orbit coupling isn't set up here for magnets. The change that the coupling makes in r²SCAN+rVV10 would leave a gap of 1.15 eV, but what it does to this partly filled shell there needn't hold in HSE06.", "The remaining notes are on the crystal's structure and ground state.", "The crystal's relaxation moved far from the starting structure.", "In its magnetic order, a distortion strains the crystal by up to 0.5% and shifts atoms by up to 0.04 Å, which is averaged out in the structure that is given."]}, "run_times": {"this_property": ["HSE06 single point with band energies (18 atoms, 18 k-points, bands at 8 k-points, spin-polarised): 2.9 min on 16 vCPUs (AMD EPYC)."]}}